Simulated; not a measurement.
{"formula": "LaNbVO6", "space_group": "C2", "property": "dielectric response", "method": {"name": "r²SCAN+U (U = 1 eV on V) finite displacements for the vibrations and the Born charges, by forces and Berry phases, and HSE06 perturbation theory for the electronic permittivity, at 0 K, in its magnetic order", "program": "dft", "known_error": "In our tests of this method on magnetic insulators in which HSE06 gave a value, most of them with a U, the electronic permittivity was typically 5% from the measured one (12 crystals, whose mean errors reached 10%), and the static one typically 7% (15, many measured at room temperature, whose mean errors reached 21%)."}, "notes": ["Perturbation theory here doesn't take r²SCAN with spin, so the electronic permittivity is HSE06's, on the same structure.", "The indices and the reflectance, at normal incidence, hold well below the gap and above the vibrations, and the polarisability is by Clausius and Mossotti's relation. A single permittivity is a mean over directions, and the single index and the reflectance follow from the mean electronic permittivity. The principal indices are listed lowest first, and the birefringence is their spread.", "Tensors have x along a and y in the plane of a and b, and a Born tensor is that of the atom at its site's listed position, with a row for each direction of the field. An element's sites are numbered in the structure's order.", "The listed frequencies are harmonic, at Γ and transverse, with each degenerate set given once, and a negative one is imaginary. Stability away from Γ wasn't calculated.", "The remaining notes are on the crystal's structure and ground state.", "r²SCAN+U can choose the wrong magnetic order, or give one to a crystal that really has none.", "A U can give moments to a compound with one d electron that really has none, as it does the metal SrVO₃, and VO₂, whose ions really pair."], "caution": "Some of these results are doubtful; see the notes after them.", "structure": {"cell": {"a": 5.113, "b": 9.087, "c": 5.185, "beta": 91.37}, "sites": [["La", "2a", 0, 0, 0], ["Nb", "2b", 0, 0.6605, 0.5], ["V", "2b", 0, 0.3352, 0.5], ["O", "4c", 0.125, 0.4973, 0.2874], ["O", "4c", 0.1817, 0.1861, 0.2864], ["O", "4c", 0.1961, 0.8142, 0.2968]], "relaxed_in": "r²SCAN+U (U = 1 eV on V)", "starting_structure": "a calculated one from the Alexandria database"}, "values": {"static_permittivity": null, "electronic_permittivity": 4.53, "ionic_permittivity": null, "refractive_index": 2.13, "principal_refractive_indices": [1.959, 2.176, 2.237], "birefringence": 0.279, "reflectance_below_the_gap": 0.13, "electronic_polarisability_Å3_per_formula_unit": 15.5, "static_permittivity_tensor": null, "electronic_permittivity_tensor": [[4.96, 0, 0.23], [0, 4.74, 0], [0.23, 0, 3.88]], "born_charges_e": [{"site": "La", "mean": 4.78, "tensor": [[4.46, 0, 0.34], [0, 4.2, 0], [0.03, 0, 5.68]]}, {"site": "Nb", "mean": 6.42, "tensor": [[7.5, 0, -0.12], [0, 7.67, 0], [0.51, 0, 4.1]]}, {"site": "V", "mean": 5.12, "tensor": [[6.69, 0, 1.06], [0, 5.57, 0], [0.62, 0, 3.09]]}, {"site": "O1", "mean": -2.69, "tensor": [[-2.24, 0.03, 1.08], [0.01, -3.72, -0.01], [1.0, -0.18, -2.1]]}, {"site": "O2", "mean": -2.63, "tensor": [[-3.29, 0.51, -0.94], [0.54, -2.34, -0.79], [-0.87, -0.86, -2.25]]}, {"site": "O3", "mean": -2.85, "tensor": [[-3.8, -0.78, -0.78], [-0.84, -2.66, 0.78], [-0.71, 0.81, -2.09]]}], "infrared_active_frequencies_cm-1": [-62, 105, 124, 124, 188, 206, 240, 241, 258, 303, 350, 362, 366, 389, 444, 444, 456, 500, 514, 553, 592, 593, 674, 735], "permittivity_that_each_adds": null, "other_optical_frequencies_cm-1": [], "highest_polar_longitudinal_frequency_cm-1": 792}, "ground_state": {"method": "r²SCAN+U", "program": "dft", "energy_above_hull_meV_per_atom": 61, "magnetic_order": "ferromagnetic", "kind_of_order_is_decided_in_this_method": false}, "notes_on_the_results": {"notes": ["The static permittivity is too unsure to count as a result. A vibration at Γ is imaginary, at 62i cm⁻¹, so in r²SCAN+U the crystal would distort, unless zero-point motion or heat holds it. The ions' response holds only at a minimum. Moving the atoms along the vibration at 62i cm⁻¹ would lower the space group to P1. From the electrons and the real vibrations alone, the static permittivity would be 39.4 along b, and from 16.5 to 51.8 in the plane of a and c, with a mean of 35.9. That leaves out a polar vibration that came out imaginary or at zero, so a real crystal's value may be far higher for a field along that vibration's dipole.", "The lowest optical vibration's kinetic energy is 44% V, 42% Nb and 13% O, and the highest one's 100% O.", "Where the gap without exact exchange is narrow or closed, as it is here, HSE06's electronic permittivity can be far off.", "For comparison, the crystal was relaxed again and calculated wholly in PBEsol, with a U of 2.4 eV on V. Its volume there is 1.5% smaller. Its gap on the k-mesh is then 1.40 eV. That gives a mean electronic permittivity of 5.45 and no firm static one, with the lowest vibration at 42i cm⁻¹. That relaxation, and any run in PBEsol with phonons or Berry phases, count in this record's times, but not in its values.", "The remaining notes are on the crystal's structure and ground state.", "The magnetic order is undecided, since the lowest states are too close to rank with confidence.", "The gap depends on the order: in r²SCAN+U and on the same k-points, another state, with opposed spins and no net moment, has a gap that is 0.07 eV wider."]}, "run_times": {"this_property": ["r²SCAN+U finite-difference Γ-point phonons with their ground state (9 atoms, 192 k-points, spin-polarised): 6.2 min on 16 vCPUs (AMD EPYC).", "r²SCAN+U single point with Berry-phase polarisation, 28 runs (9 atoms, 448 k-points, spin-polarised): 20 to 89 s each on 16 vCPUs, summing to 21 min.", "HSE06 single point (9 atoms, 72 k-points, spin-polarised): 13 min on 16 vCPUs (AMD EPYC).", "HSE06 DFPT permittivity and Born charges with their ground state (9 atoms, 72 k-points, further k-points of its own for the field's response, spin-polarised): 3.6 min on 32 vCPUs (Intel Xeon).", "PBEsol+U single point, 4 runs (9 atoms, spin-polarised): from 7 s (45 k-points, light settings) to 30 s (90 k-points) on 4 vCPUs (Intel Xeon), summing to 59 s.", "PBEsol+U search for the lowest filling of the orbitals, 2 runs (9 atoms, 3×3×3 k-mesh, spin-polarised, light settings): 8 to 46 s each on 4 vCPUs (Intel Xeon).", "PBEsol+U relaxation (9 atoms, 90 k-points, spin-polarised, 10 steps): 53 s on 4 vCPUs (Intel Xeon).", "PBEsol+U relaxation (9 atoms, 320 k-points, spin-polarised, 2 steps): 10 s on 16 vCPUs (AMD EPYC).", "PBEsol+U single point with band energies, 2 runs (9 atoms, 320 k-points, spin-polarised): 10 s (bands at 123 k-points) and 19 s (bands at 153 k-points) on 16 vCPUs.", "PBEsol+U single point with band energies (9 atoms, 320 k-points, bands at 34 k-points, spin-polarised): 32 s on 4 vCPUs (Intel Xeon).", "PBEsol+U DFPT Γ-point phonons, permittivity and Born charges with their ground state (9 atoms, 192 k-points, further k-points of its own for the field's response, spin-polarised): 51 s on 16 vCPUs (AMD EPYC).", "Together these used 13 vCPU-hours."]}}